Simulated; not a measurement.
{"material": "amorphous SiO₂/largely crystalline HfO₂ with an oxide layer of 75% Sc and 25% Ta", "family": "dipole layers between amorphous silica and largely crystalline hafnia", "design": {"dopant": "Ta", "codopant": "Sc", "share": 75}, "added_cations_1e14_per_cm2": {"Sc": 5.44, "Ta": 1.81}, "method": "Learned potentials made this structure. NEP89 quenched the two films, and PET-MAD relaxed them, and then, with every mass set to 25 u, melted the middle of the stack at 5000 K, held it at 3200 K for 4.5 ps, cooled it to 1400 K in 9 ps and then to 100 K, and relaxed it. r²SCAN at 500 eV (PAW, Γ point, dipole correction) then relaxed it for up to 12 steps, towards 0.12 eV/Å. Atoms tagged 0 stayed where the potentials put them, and those tagged 2 moved as one body. The undoped stacks' and crystalline oxides' values were calculated beforehand in the DFT code, with the same PAW files. A threshold shift is the vacuum step of a blank, which is the same stack with a layer of HfO₂, less this stack's.", "check_against_measurements": "This method missed its check: for six elements, differences between mean shifts were 0.32 V off, where 0.25 was allowed and predicting no change gives 0.44. That supports a large change's direction, and not its size. The other quantities are unchecked. Measured with Sc alone, in other stacks: −0.05 V for a whole film of its oxide, with fixed charge taken out (Adachi et al., ECS Transactions 11(4), 157, 2007).", "limits": "There is no silicon channel, gate metal or fixed charge, and the layer was put at the interface by hand. The potentials have no explicit long-range electrostatics. PET-MAD's energies favour large dipoles more than r²SCAN's do, so it probably exaggerates differences between layers. The slab's free faces can set its gap. The melt's height is fixed by an assumed volume for each oxide, which the added thickness mostly repeats.", "note": "This is one small glass. Its step scatters from glass to glass by 0.6 to 1.2 V, depending on the layer, so only the mean of many is a prediction. A state's shares are as the DFT code divides it among the atoms, and another division would give other shares.", "zero_of_the_shifts": "The blank only adds HfO₂ to HfO₂, which should shift nothing, yet its vacuum step lies 0.26 ± 0.05 V from that of the stack with no layer, for an unknown cause. So the zero of these shifts is unsure by about that much, and those from the blank were mostly more negative than the measured ones. This layer's mean shift is negative from the blank and positive from the stack with no layer, so the calculation doesn't show which way it moves a threshold.", "threshold_shift_of_all_cells_V": {"mean": -0.131, "standard_error": 0.081, "cells": 126, "mean_from_the_stack_with_no_layer": 0.129}, "r2SCAN": {"vacuum_step_hafnia_less_silica_eV": -0.751, "slab_gap_eV": 3.534, "highest_filled_state_shares": {"O": 0.95, "Si": 0.0, "Hf": 0.05, "Sc": 0.0, "Ta": 0.0}, "lowest_empty_state_shares": {"O": 0.3, "Si": 0.01, "Hf": 0.07, "Sc": 0.38, "Ta": 0.24}, "threshold_shift_V": -0.893, "largest_force_left_eV_per_angstrom": 0.048, "dopants": {"Sc": {"effective_coordination_number": 4.71, "oxygen_bond_angstrom": 2.076, "share_of_its_oxygens_on_Si": 0.27, "share_of_its_oxygens_on_Hf": 0.64}, "Ta": {"effective_coordination_number": 5.24, "oxygen_bond_angstrom": 1.961, "share_of_its_oxygens_on_Si": 0.09, "share_of_its_oxygens_on_Hf": 0.73}}, "Si_O_Si_bridges": 42, "oxygens_on_one_Si": 12, "O_O_bonds": 0}, "structure_from_the_learned_potentials": {"cell_angstrom": [10.5, 10.5, 29.0], "elements": "O O O O O O Si Si Si O O O Si O Si Si Si Si O O O O O Si O O O Si O O Si O O O Si O O O Si O O Si O O O O O Si Si O Si O O O O O Si O O Si O Si O Si Si Si O O Si O O O O Hf Hf O Hf Hf O O Hf O O O Hf O O O O O O O Hf O Hf O O O O O Hf Hf O O O Hf Hf Hf O Hf O Hf O O O Hf O Hf O O O O O Hf O O O O O Hf O O Hf O Hf O O O Hf O O Hf Hf O Sc O O O O Sc O O Sc Sc Ta O O O O O Sc O O O Sc Ta", "tags": "1100110000001101000110000111010110110110110000010000101110000101010101111222211212222121212221212122212221121111211212122121111222121111111122121111111111111111111111", "positions_angstrom": [[0.688, 5.829, 12.132], [2.91, 4.451, 9.911], [2.245, 6.961, 5.942], [9.739, 0.756, 5.155], [1.748, 10.411, 11.696], [6.868, 10.253, 10.244], [4.377, 3.445, 6.723], [8.325, 4.834, 6.504], [2.793, 5.748, 6.87], [3.972, 4.904, 6.091], [1.731, 2.239, 8.793], [9.006, 8.667, 5.483], [3.208, 0.589, 11.426], [2.434, 7.212, 13.462], [6.05, 4.673, 8.731], [7.852, 0.357, 11.424], [5.438, 9.182, 6.56], [8.047, 7.608, 6.28], [8.058, 1.578, 6.926], [10.446, 8.531, 12.345], [3.051, 6.744, 10.9], [2.16, 9.079, 7.693], [0.265, 2.458, 6.732], [9.608, 6.411, 8.515], [4.755, 3.789, 8.284], [7.093, 3.948, 9.744], [5.969, 3.942, 15.426], [0.272, 9.739, 11.347], [3.973, 8.956, 5.884], [8.781, 4.318, 11.783], [6.451, 1.424, 6.804], [7.591, 1.958, 11.441], [3.95, 5.719, 15.256], [10.213, 9.863, 7.362], [10.147, 4.907, 11.182], [0.574, 3.677, 10.672], [1.187, 9.284, 5.285], [5.298, 5.825, 9.629], [2.636, 6.672, 15.04], [9.506, 5.06, 7.616], [9.635, 5.955, 10.052], [7.701, 6.407, 14.929], [5.422, 9.258, 8.203], [1.712, 4.614, 7.342], [3.032, 2.526, 6.61], [6.487, 8.022, 6.153], [5.645, 2.652, 6.092], [3.661, 5.879, 9.643], [9.346, 2.083, 6.066], [3.34, 6.514, 8.183], [2.411, 8.58, 6.157], [6.914, 4.845, 7.35], [7.451, 10.064, 12.761], [8.411, 7.38, 7.889], [0.542, 9.342, 9.82], [2.704, 2.205, 11.306], [2.007, 3.133, 10.139], [0.404, 7.352, 8.286], [8.251, 6.157, 5.567], [1.647, 2.975, 7.364], [6.047, 0.08, 6.0], [2.329, 6.141, 12.227], [5.942, 1.275, 8.337], [7.416, 3.549, 11.292], [10.173, 9.781, 5.741], [5.582, 10.487, 9.282], [8.738, 3.546, 5.582], [4.176, 0.219, 10.152], [0.667, 8.96, 8.306], [4.964, 6.885, 17.727], [7.181, 6.136, 16.465], [3.11, 4.818, 12.778], [2.96, 8.009, 15.908], [1.989, 4.511, 22.312], [8.986, 4.505, 22.318], [0.237, 0.37, 22.021], [0.242, 7.095, 23.414], [7.448, 9.816, 18.897], [5.624, 9.717, 19.85], [7.24, 5.62, 22.034], [7.006, 2.908, 19.726], [7.24, 0.371, 22.028], [5.491, 5.951, 23.845], [0.221, 3.092, 21.83], [3.738, 1.842, 23.413], [9.07, 10.373, 17.376], [1.987, 0.702, 23.831], [6.758, 4.054, 17.985], [5.486, 3.139, 23.798], [2.01, 9.597, 20.155], [1.997, 8.395, 23.777], [3.756, 8.344, 21.825], [0.233, 1.843, 23.413], [6.499, 1.132, 14.839], [3.747, 7.097, 23.413], [0.958, 0.875, 17.121], [8.993, 8.392, 23.791], [6.686, 9.301, 17.065], [1.993, 5.955, 23.837], [1.98, 3.141, 23.78], [5.492, 9.756, 22.309], [0.262, 8.401, 19.728], [8.989, 0.697, 23.838], [3.742, 0.371, 22.019], [5.497, 8.393, 23.788], [5.175, 5.102, 16.918], [5.128, 4.59, 13.704], [5.492, 4.506, 22.321], [9.139, 5.736, 14.579], [3.797, 3.401, 19.749], [0.325, 6.474, 19.51], [4.831, 8.63, 16.843], [5.484, 0.696, 23.836], [5.208, 1.847, 19.844], [1.998, 4.292, 20.159], [7.236, 1.843, 23.42], [0.71, 3.231, 17.694], [8.988, 9.756, 22.311], [8.419, 7.814, 18.454], [8.995, 5.949, 23.842], [3.746, 3.092, 21.832], [9.334, 2.526, 19.321], [3.744, 5.619, 22.029], [2.598, 2.248, 16.917], [4.057, 0.395, 12.779], [4.633, 1.729, 16.48], [7.318, 1.353, 18.336], [8.98, 3.14, 23.796], [7.234, 3.09, 21.835], [1.99, 9.761, 22.305], [9.114, 9.656, 20.114], [0.238, 5.617, 22.028], [3.763, 0.094, 19.624], [2.824, 1.744, 18.982], [0.145, 4.448, 19.305], [8.638, 4.759, 20.024], [6.443, 6.186, 13.961], [1.151, 6.098, 15.291], [1.698, 9.616, 16.361], [5.541, 4.364, 20.2], [0.236, 8.342, 21.828], [7.244, 7.097, 23.42], [8.071, 5.828, 18.347], [7.246, 8.341, 21.83], [6.714, 2.326, 16.458], [8.241, 8.013, 14.944], [5.06, 9.463, 14.95], [3.508, 9.796, 17.763], [6.172, 4.006, 12.193], [2.063, 3.09, 13.534], [8.887, 2.612, 16.295], [0.626, 8.67, 17.767], [9.332, 8.544, 16.735], [0.046, 4.277, 15.556], [9.728, 1.711, 17.673], [9.474, 0.224, 11.231], [9.646, 5.214, 17.508], [4.204, 2.713, 13.908], [2.7, 0.667, 15.3], [3.767, 3.969, 17.77], [7.027, 9.685, 14.559], [0.255, 3.478, 13.777], [2.067, 3.471, 15.493], [0.268, 8.87, 15.216], [10.41, 7.357, 13.892], [4.532, 0.967, 14.603]]}, "structure_after_r2SCAN": {"cell_angstrom": [10.5, 10.5, 29.0], "elements": "O O O O O O Si Si Si O O O Si O Si Si Si Si O O O O O Si O O O Si O O Si O O O Si O O O Si O O Si O O O O O Si Si O Si O O O O O Si O O Si O Si O Si Si Si O O Si O O O O Hf Hf O Hf Hf O O Hf O O O Hf O O O O O O O Hf O Hf O O O O O Hf Hf O O O Hf Hf Hf O Hf O Hf O O O Hf O Hf O O O O O Hf O O O O O Hf O O Hf O Hf O O O Hf O O Hf Hf O Sc O O O O Sc O O Sc Sc Ta O O O O O Sc O O O Sc Ta", "tags": "1100110000001101000110000111010110110110110000010000101110000101010101111222211212222121212221212122212221121111211212122121111222121111111122121111111111111111111111", "positions_angstrom": [[0.703, 5.946, 12.073], [2.909, 4.496, 9.897], [2.245, 6.961, 5.942], [9.739, 0.756, 5.155], [1.745, 10.518, 11.652], [6.87, 10.289, 10.251], [4.377, 3.445, 6.723], [8.325, 4.834, 6.504], [2.793, 5.748, 6.87], [3.972, 4.904, 6.091], [1.731, 2.239, 8.793], [9.006, 8.667, 5.483], [3.215, 0.68, 11.405], [2.434, 7.425, 13.374], [6.05, 4.673, 8.731], [7.849, 0.445, 11.408], [5.438, 9.182, 6.56], [8.047, 7.608, 6.28], [8.058, 1.578, 6.926], [10.432, 8.666, 12.298], [3.062, 6.838, 10.848], [2.16, 9.079, 7.693], [0.265, 2.458, 6.732], [9.608, 6.411, 8.515], [4.755, 3.789, 8.284], [7.112, 3.974, 9.732], [5.956, 4.233, 15.367], [0.269, 9.862, 11.302], [3.973, 8.956, 5.884], [8.803, 4.354, 11.792], [6.451, 1.424, 6.804], [7.54, 2.034, 11.445], [3.972, 6.036, 15.178], [10.213, 9.863, 7.362], [10.161, 4.966, 11.199], [0.58, 3.737, 10.66], [1.187, 9.284, 5.285], [5.305, 5.835, 9.621], [2.649, 6.971, 14.972], [9.506, 5.06, 7.616], [9.613, 5.979, 10.05], [7.716, 6.669, 14.844], [5.422, 9.258, 8.203], [1.712, 4.614, 7.342], [3.032, 2.526, 6.61], [6.487, 8.022, 6.153], [5.645, 2.652, 6.092], [3.671, 5.913, 9.643], [9.346, 2.083, 6.066], [3.34, 6.514, 8.183], [2.411, 8.58, 6.157], [6.914, 4.845, 7.35], [7.482, 10.197, 12.773], [8.411, 7.38, 7.889], [0.545, 9.394, 9.799], [2.728, 2.29, 11.278], [2.001, 3.184, 10.119], [0.404, 7.352, 8.286], [8.251, 6.157, 5.567], [1.647, 2.975, 7.364], [6.047, 0.08, 6.0], [2.318, 6.299, 12.19], [5.942, 1.275, 8.337], [7.425, 3.626, 11.295], [10.173, 9.781, 5.741], [5.581, 10.495, 9.285], [8.738, 3.546, 5.582], [4.178, 0.252, 10.143], [0.667, 8.96, 8.306], [4.981, 7.208, 17.663], [7.173, 6.448, 16.376], [3.118, 5.004, 12.756], [2.961, 8.327, 15.823], [1.947, 4.969, 22.207], [8.944, 4.963, 22.213], [0.195, 0.828, 21.915], [0.2, 7.553, 23.308], [7.426, 10.177, 18.795], [5.591, 10.1, 19.716], [7.198, 6.078, 21.928], [6.971, 3.285, 19.651], [7.198, 0.829, 21.922], [5.45, 6.409, 23.739], [0.18, 3.549, 21.724], [3.696, 2.3, 23.308], [9.044, 10.723, 17.237], [1.945, 1.16, 23.725], [6.758, 4.394, 17.902], [5.444, 3.597, 23.692], [1.953, 10.009, 20.057], [1.955, 8.853, 23.671], [3.714, 8.802, 21.72], [0.192, 2.301, 23.307], [6.521, 1.398, 14.793], [3.705, 7.555, 23.307], [0.956, 1.221, 17.033], [8.951, 8.85, 23.685], [6.679, 9.612, 16.966], [1.951, 6.413, 23.731], [1.939, 3.599, 23.674], [5.451, 10.214, 22.203], [0.211, 8.771, 19.639], [8.947, 1.155, 23.733], [3.7, 0.829, 21.913], [5.455, 8.851, 23.683], [5.173, 5.431, 16.845], [5.147, 4.846, 13.636], [5.45, 4.964, 22.216], [9.144, 5.966, 14.515], [3.776, 3.79, 19.658], [0.286, 6.849, 19.42], [4.805, 8.955, 16.814], [5.442, 1.154, 23.731], [5.203, 2.243, 19.774], [1.984, 4.704, 20.052], [7.194, 2.301, 23.315], [0.706, 3.581, 17.606], [8.946, 10.214, 22.206], [8.452, 8.179, 18.383], [8.953, 6.407, 23.737], [3.704, 3.55, 21.727], [9.335, 2.896, 19.233], [3.702, 6.077, 21.923], [2.616, 2.573, 16.854], [4.061, 0.558, 12.761], [4.646, 2.009, 16.417], [7.319, 1.704, 18.263], [8.938, 3.598, 23.691], [7.192, 3.548, 21.73], [1.949, 10.218, 22.2], [9.079, 10.082, 20.005], [0.197, 6.075, 21.922], [3.715, 0.448, 19.534], [2.814, 2.115, 18.912], [0.13, 4.795, 19.224], [8.623, 5.144, 19.946], [6.478, 6.436, 13.851], [1.167, 6.404, 15.263], [1.7, 9.956, 16.263], [5.507, 4.777, 20.087], [0.194, 8.8, 21.722], [7.203, 7.554, 23.314], [8.064, 6.182, 18.26], [7.204, 8.799, 21.725], [6.725, 2.64, 16.389], [8.293, 8.258, 14.88], [5.06, 9.733, 14.912], [3.466, 10.147, 17.676], [6.199, 4.162, 12.173], [2.092, 3.266, 13.519], [8.898, 2.953, 16.221], [0.628, 9.052, 17.687], [9.364, 8.875, 16.669], [0.073, 4.556, 15.501], [9.729, 2.051, 17.599], [9.471, 0.345, 11.174], [9.635, 5.564, 17.431], [4.253, 2.948, 13.823], [2.683, 1.019, 15.201], [3.759, 4.299, 17.668], [7.031, 9.936, 14.591], [0.284, 3.697, 13.744], [2.108, 3.799, 15.43], [0.282, 9.178, 15.134], [10.392, 7.6, 13.899], [4.558, 1.229, 14.548]]}, "run_times": ["melt and quench of 2 cells with the learned potential PET-MAD, 64 runs (166 atoms): 2,144 to 5,477 s each on 4 vCPUs (AMD EPYC, Intel Xeon).", "r²SCAN relaxation, 127 runs (166 atoms): 121 to 1,001 s each on 16 vCPUs (AMD EPYC, Intel Xeon).", "HSE06 single point, 4 runs (166 atoms): 422 to 528 s each on 16 vCPUs (AMD EPYC)."]}